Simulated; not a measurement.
{"formula": "NiTe", "space_group": "R-3m", "property": "band gap", "method": {"name": "HSE06, without phonons or spin–orbit coupling", "program": "dft", "known_error": "In our tests HSE06 closed several narrow gaps, of up to 0.3 eV, and an optical one of 0.75 eV. A zero can also be false where the real crystal has a lower symmetry."}, "notes": ["The calculation keeps the crystal's symmetry, so it could miss a gap that needs orbitals or charges to order, or atoms to pair.", "The remaining notes are on the crystal's structure and ground state.", "A real form can lie above another if it is made at high pressure or temperature. DFT can also misrank two forms, as r²SCAN puts rutile above anatase, and hcp Co above bcc."], "caution": "The crystal's structure or ground state is in some doubt; see the notes after the results.", "structure": {"cell": {"a": 3.821, "c": 19.919}, "sites": [["Ni", "6c", 0, 0, 0.1316], ["Te", "6c", 0, 0, 0.2577]], "relaxed_in": "r²SCAN+rVV10", "starting_structure": "a calculated one from the Materials Project"}, "values": {"band_gap_eV": 0.0, "band_gap_with_spin_orbit_eV": null}, "ground_state": {"method": "r²SCAN+rVV10", "program": "dft", "energy_above_hull_meV_per_atom": 26, "band_gap_eV": 0.0, "band_gap_with_spin_orbit_eV": 0.0, "magnetic_order": "none"}, "notes_on_the_results": {"notes": ["HSE06 with spin–orbit coupling wasn't run, since so plain a metal would have no gap with it either.", "The remaining notes are on the crystal's structure and ground state.", "The crystal lies 26 meV per atom above another structure of this formula, one built by analogy with a form of NiSe, in space group R3m."]}, "run_times": {"this_property": ["HSE06 single point with band energies (4 atoms, 196 k-points, bands at 9 k-points): 66 s on 16 vCPUs (AMD EPYC).", "HSE06 single point (4 atoms, 196 k-points): 16 s on 16 vCPUs (AMD EPYC).", "Together these used 22 vCPU-minutes."]}}